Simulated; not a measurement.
{"formula": "Mg3Pt3Al2", "space_group": "P6_3/mcm", "property": "relaxed structure and formation energy", "method": {"name": "r²SCAN", "program": "our DFT code", "known_error": "On alloys and other crystals with few anions or none in our tests, it missed measured formation enthalpies by 0.05 eV per atom and volumes by 1.5% on average. Its competing phases and elements may have used any of our builds. Put on one zero, their energies agreed within 0.13 meV per atom in nine of ten, but about one magnetic run in fifty ended in another state."}, "notes": ["A learned potential took the relaxation's first steps, and DFT finished it. No distortion of lower symmetry was looked for, except any that an order of spins or orbitals brings, so the crystal may be unstable against one.", "The values with spin–orbit coupling rest on a further run, with no atom moved. All the others leave it out. In our tests on six compounds, our DFT code and VASP differed by 0.01 eV per atom on average in the coupling's effect on the formation energy.", "The hull is built from a list of measured and predicted phases of these elements, in the same method. Most of those were relaxed by a learned potential and then loosely by DFT, which in a few left the potential's cell as it was.", "In our tests the cohesive energies of 22 transition metals missed by 0.4 eV per atom on average, and a compound carries its elements' errors in proportion.", "The states at the Fermi level are averaged over about 0.1 eV.", "The formation energy is relative to hcp Mg, fcc Pt and fcc Al.", "Our list of phases has no other structure of this formula, so none was compared."], "values": {"formation_energy_eV_per_atom": -0.855, "energy_above_hull_meV_per_atom": 74, "cohesive_energy_eV_per_atom": 4.52, "band_gap_eV": 0.0, "states_at_fermi_level_per_eV_per_atom": 0.3, "unenhanced_sommerfeld_coefficient_mJ_per_K2_per_mol_of_atoms": 0.71, "density_g_per_cm3": 8.96, "volume_Å3_per_atom": 16.5, "magnetic_order": "none", "formation_energy_with_spin_orbit_eV_per_atom": -0.824, "band_gap_with_spin_orbit_eV": 0.0, "states_at_fermi_level_with_spin_orbit_per_eV_per_atom": 0.31, "dimensions_of_bonding": 3, "is_polar": false, "nearest_neighbours_Å": {"Al–Al": 2.63, "Mg–Pt": 2.65}, "neighbours": {"Mg": "5 Pt (1 at 2.65, 2 at 2.68 and 2 at 2.88 Å), 4 Al at 3.20 Å and 6 Mg (4 at 3.24 and 2 at 3.28 Å)", "Pt": "5 Mg (1 at 2.65, 2 at 2.68 and 2 at 2.88 Å), 4 Al at 2.67 Å and 2 Pt at 3.02 Å", "Al": "2 Al at 2.63 Å, 6 Pt at 2.67 Å and 6 Mg at 3.20 Å"}, "lowest_mixture_of_other_formulas": [{"formula": "Mg2Pt3Al2", "space_group": "R-3m", "share_of_atoms": 0.438, "formation_energy_eV_per_atom": -0.999, "structure_is_from": "Alexandria"}, {"formula": "Mg3Pt2Al", "space_group": "Fd-3m", "share_of_atoms": 0.375, "formation_energy_eV_per_atom": -0.853}, {"formula": "MgPtAl", "space_group": "Pnma", "share_of_atoms": 0.188, "formation_energy_eV_per_atom": -0.919, "structure_is_by_analogy": true}], "energy_above_that_mixture_meV_per_atom": 74}, "structure": {"cell": {"a": 7.61, "c": 5.263}, "sites": [["Mg", "6g", 0.2486, 0, 0.25], ["Pt", "6g", 0.5973, 0, 0.25], ["Al", "4d", "1/3", "2/3", 0]], "relaxed_in": "r²SCAN", "before_relaxation": {"source": "a calculated one from the Alexandria database", "space_group": "P6_3/mcm", "cell": {"a": 7.661, "c": 5.296}, "sites": [["Mg", "6g", 0.2462, 0, 0.25], ["Pt", "6g", 0.5972, 0, 0.25], ["Al", "4d", "1/3", "2/3", 0]]}}, "notes_on_the_results": {"notes": ["No lower state came from starting with parallel spins."]}, "run_times": {"relaxation_and_ground_state": ["The learned potential PET-MAD, first guess at the structure, which DFT may not use (16 atoms): 7 s on 4 vCPUs (AMD EPYC).", "Our DFT code, r²SCAN single point, 5 runs (16 atoms): from 11 s (175 k-points, light settings) to 25 s (490 k-points) on 4 vCPUs (Intel Xeon), summing to 95 s.", "Our DFT code, r²SCAN relaxation (16 atoms, 175 k-points, 4 steps): 12 s on 16 vCPUs (Intel Xeon).", "Our DFT code, r²SCAN single point with band energies (16 atoms, 200 k-points, bands at 104 k-points): 18 s on 16 vCPUs (Intel Xeon).", "Our DFT code, r²SCAN single point with density of states (16 atoms, 96 k-points, 768-point k-mesh for the density of states): 9 s on 16 vCPUs (Intel Xeon).", "Our DFT code, r²SCAN+SOC single point with density of states (16 atoms, 96 k-points, 768-point k-mesh for the density of states): 45 s on 16 vCPUs (Intel Xeon).", "Together these used 29 vCPU-minutes."]}}